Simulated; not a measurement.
{"formula": "KGa(SO4)2", "space_group": "C2/m", "property": "spin–orbit splittings at the band edges", "method": {"name": "r²SCAN with spin–orbit coupling", "program": "dft", "known_error": "In our tests on 11 semiconductors with no atom heavier than tellurium, r²SCAN's split-off energies were typically 5% under the measured ones (in Carrier and Wei, arXiv:cond-mat/0403409), while its gaps are usually too narrow, and its spin splittings have had only one test against measurement (Sakano et al., arXiv:1205.3005)."}, "notes": ["The bands, and so the gap, were made self-consistent with spin–orbit coupling, with no atom moved.", "The crystal has an inversion, which with time reversal keeps every level twofold, so no band's spins are split.", "Coordinates of k are in the reciprocal axes of the conventional cell.", "The remaining notes are on the crystal's structure and ground state.", "The gap in r²SCAN is typically 20 to 30% too narrow, by our tests."], "structure": {"cell": {"a": 8.009, "b": 5.112, "c": 7.853, "beta": 95.68}, "sites": [["K", "2a", 0, 0, 0], ["Ga", "2c", 0, 0, 0.5], ["S", "4i", 0.3736, 0, 0.6976], ["O", "4i", 0.2406, 0, 0.5533], ["O", "4i", 0.3136, 0, 0.8652], ["O", "8j", 0.0189, 0.264, 0.3199]], "relaxed_in": "r²SCAN", "starting_structure": "a calculated one, made by putting other elements into a structure from the Materials Project or the Crystallography Open Database and relaxing it with the learned potential PET-OMat"}, "values": {"r²SCAN_gap_without_the_coupling_eV": 5.52, "r²SCAN_gap_with_the_coupling_eV": 5.53, "valence_top_at": "zone-boundary point k = (1, 0, 0)", "conduction_bottom_at": "Γ", "valence_spin_splitting_meV": 0, "valence_spin_splitting_coefficient_α_eV_Å": 0, "conduction_spin_splitting_meV": 0, "conduction_spin_splitting_coefficient_α_eV_Å": 0}, "ground_state": {"method": "r²SCAN", "program": "dft", "energy_above_hull_meV_per_atom": 0, "magnetic_order": "none"}, "notes_on_the_results": {"notes": ["Without the coupling, neither edge is a threefold level that lies clear of the other bands, so no split-off energy is given."]}, "run_times": {"this_property": ["r²SCAN+SOC single point with band energies (12 atoms, 64 k-points, with a search for the band edges over many further k-points): 10 s on 16 vCPUs (AMD EPYC)."]}}